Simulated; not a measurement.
{"molecule": "POF", "what": "The cross section and rate for the ionisation of fluorooxophosphorus by electrons, with its polarisability, in the gas", "formula": "FOP", "about": "Each species is calculated as one molecule in vacuum, in its lowest form found. Molecules are chosen to fill series, and some have never been made.", "series": ["The ions of MOF, in the gas", "The ions of P(O)X, in the gas", "The ions of POₙF, in the gas", "The ions of POFₙ, in the gas"], "method": {"structure": "The lowest form found of the neutral, a singlet, from starts that the learned potential OrbMol-v2 proposed. It was relaxed in ωB97X-D3(BJ), in PySCF.", "cross_section": "The binary-encounter-Bethe (BEB) model of Kim and Rudd (Phys. Rev. A 50, 3954), a formula with no fitted constant, on the binding and kinetic energies of Hartree–Fock orbitals from PySCF 2.15.1. Those are in def2-TZVP. The level with the largest share (92%) of the orbital that ωB97X-D3(BJ)'s ion lacks is moved to ωB97M-V's vertical ionisation energy, as is any that lies above that, and the others keep Hartree–Fock's energies, which are often too deep. The rates depend strongly on those levels, so they're rougher than the peak. It's the total over all the ions that a collision gives, but leaves out excitation followed by autoionisation. Orbitals of like energies are listed together. Atoms beyond Ne have that basis uncontracted, and SBKJC core potentials, after Huo and Kim (Chem. Phys. Lett. 319, 576). Ionisation from those cores is left out.", "on_G₀W₀'s_levels": "The same sum, on ωB97X-D3(BJ)'s orbitals in that basis, with their binding energies from PySCF's G₀W₀ (density-fitted, by analytic continuation), and with no level moved. Each estimates a band of the photoelectron spectrum, without spin–orbit coupling, though beyond about 20 eV a real band often breaks up into satellites. Levels that DFT puts deeper than 40 eV only keep DFT's energies, and are marked so. A level's make-up is Löwdin's, in the free atoms' orbitals.", "dipole_and_polarisability": "ωB97M-V without its VV10 term, in PySCF, with all electrons in x2c-TZVPPall and diffuse functions. The polarisability is the electronic part alone, from the dipole in small static fields."}, "checks_against_measurements": ["On 13 measured peak cross sections of main-group molecules (etchants, CO2 and halides of Si, Ga, Ge and Sn), BEB on Hartree–Fock's levels is off by a mean of 1.54 Å² (20.6%), and it misses the limits that were set beforehand (20% in values, 50% in their differences, and 85% of those with the right sign). Its mean signed error is -9.8%, and its largest is 3.71 Å². Its differences between related molecules are 38% off, and 10 of the 11 that are clearly not zero have the right sign. On those 13, BEB on G₀W₀'s levels is off by 22.7%, and misses the limits too. On 7 more (alcohols, oxides of nitrogen and C2H2), which are too few to judge, the two are off by 12.5% and 20.6%, or 16.1% and 19.5% with a rough value for SiMe4.", "The rates, and the cross sections away from the peak, aren't checked.", "On 240 measured photoelectron bands up to 20 eV, of 50 small closed-shell molecules with no metal (matched in order), G₀W₀ is off by a mean of 0.24 eV (1.6%) and at most 1.0 eV, which passes the limit of 3% that was set beforehand. On 58 measured first bands of closed shells, many with heavy atoms, G₀W₀ is off by a mean of 0.15 eV (1.3%) and at most 0.5 eV, which passes the limit of 3% that was set beforehand. Radicals' aren't checked.", "On 16 measured polarisabilities (of hydrides, halides, three metallocenes and OsO4), ωB97M-V is off by a mean of 0.31 Å³ (3.6%), which passes the limit of 6% that was set beforehand, as do its trends. It had no case like this one, so this counts as unchecked."], "vertical_ionisation_energy_eV": {"ωB97M-V": 12.1, "PBE0-D3(BJ)": 11.99, "r²SCAN-D4": 11.86, "B2GP-PLYP-D3(BJ)": 12.29, "CCSD(T)": 12.19}, "Hartree–Fock_orbitals_[binding_eV,kinetic_eV,electrons]": [[12.8, 43.0, 2, "moved to the ionisation energy"], [14.5, 50.2, 2], [15.0, 56.9, 2], [18.4, 59.5, 2], [19.6, 77.3, 4], [23.1, 64.4, 2], [37.1, 70.0, 2], [44.9, 100.4, 2], [560.1, 794.5, 2], [716.8, 1013.4, 2]], "BEB_cross_section_Å²": {"15 eV": 0.227, "20 eV": 0.975, "30 eV": 2.51, "50 eV": 4.06, "70 eV": 4.63, "100 eV": 4.8, "200 eV": 4.17, "500 eV": 2.63, "1000 eV": 1.64}, "its_peak": {"eV": 96, "Å²": 4.8}, "BEB_rate_coefficient_for_Maxwellian_electrons_m³_per_s": {"kT = 2 eV": {"value": 3.4e-17, "with_the_methods'_highest_and_lowest_ionisation_energies": [3.1e-17, 3.8e-17]}, "kT = 3 eV": {"value": 4.1e-16, "with_the_methods'_highest_and_lowest_ionisation_energies": [3.8e-16, 4.3e-16]}, "kT = 5 eV": {"value": 3.6e-15, "with_the_methods'_highest_and_lowest_ionisation_energies": [3.5e-15, 3.7e-15]}, "kT = 10 eV": {"value": 2.4e-14, "with_the_methods'_highest_and_lowest_ionisation_energies": [2.4e-14, 2.5e-14]}}, "on_G₀W₀'s_levels": {"G₀W₀_levels_[binding_eV,kinetic_eV,electrons,make-up]": [[12.2, 50.9, 2, "45% O 2p, 26% P 3s"], [13.8, 57.5, 4, "68% O 2p"], [16.6, 62.7, 2, "47% O 2p, 24% F 2p"], [17.4, 72.5, 4, "81% F 2p"], [20.8, 62.7, 2, "55% F 2p, 22% P 3s"], [31.9, 70.4, 2, "68% O 2s"], [38.7, 99.6, 2, "84% F 2s"], [523.5, 793.8, 2, "100% O 1s", "DFT's"], [675.0, 1012.8, 2, "100% F 1s", "DFT's"]], "BEB_cross_section_Å²": {"15 eV": 0.286, "20 eV": 1.2, "30 eV": 2.91, "50 eV": 4.59, "70 eV": 5.19, "100 eV": 5.35, "200 eV": 4.63, "500 eV": 2.91, "1000 eV": 1.81}, "its_peak": {"eV": 95, "Å²": 5.36}, "BEB_rate_coefficient_for_Maxwellian_electrons_m³_per_s": {"kT = 2 eV": 3.9e-17, "kT = 3 eV": 4.8e-16, "kT = 5 eV": 4.2e-15, "kT = 10 eV": 2.8e-14}, "agreement": "Its first level, at 12.16 eV, is within 1% of ωB97M-V's vertical ionisation energy. Its peak is 12% above that on Hartree–Fock's levels, and its rate at kT = 3 eV is 17% above theirs."}, "in_ωB97M-V": {"dipole_moment_D": 2.11, "mean_polarisability_Å³": 3.88}, "atoms_in_ωB97X-D3(BJ)_Å": "P 0.000 0.000 0.000; O 0.789 0.246 -1.196; F 0.776 -0.985 0.969", "run_times": ["ωB97X-D3(BJ) relaxations of a neutral species, with its vibrations, and its single points in four functionals and with spin–orbit coupling, and its ions at that structure, its Hartree–Fock orbitals and its dipole in small fields, in PySCF (3 atoms): 93 s on 4 vCPUs (AMD EPYC).", "ωB97X-D3(BJ) single points of a neutral and its cation, with the neutral's Hartree–Fock orbitals and G0W0 levels, in PySCF (3 atoms): 12 s on 4 vCPUs (AMD EPYC)."]}